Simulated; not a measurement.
{"formula": "CdZnS2", "space_group": "R3m", "property": "band gap", "method": {"name": "HSE06, without phonons or spin–orbit coupling, but for the values that name the coupling", "program": "dft", "known_error": "In our tests on 150 semiconductors to which it gave 1 to 4 eV, HSE06 missed the measured gap by 0.3 eV on average, and was up to about 1 eV too narrow in ionic ones."}, "values": {"band_gap_eV": 2.43, "gap_type": "direct", "valence_top_at": "Γ", "conduction_bottom_at": "Γ", "least_direct_gap_eV": 2.43, "band_gap_with_spin_orbit_eV": 2.42}, "structure": {"cell": {"a": 3.967, "c": 19.701}, "sites": [["Cd", "3a", 0, 0, 0], ["Zn", "3a", 0, 0, 0.4978], ["S", "3a", 0, 0, 0.1285], ["S", "3a", 0, 0, 0.6156]], "relaxed_in": "r²SCAN", "starting_structure": "a calculated one from the Alexandria database"}, "ground_state": {"method": "r²SCAN", "program": "dft", "energy_above_hull_meV_per_atom": 36, "band_gap_eV": 1.82, "magnetic_order": "none"}, "notes_on_the_results": {"notes": ["The gap with spin–orbit coupling is HSE06's, less the 0.01 eV that the coupling takes from the gap in r²SCAN on this structure.", "The remaining notes are on the crystal's structure and ground state.", "Another structure of this formula, one built by analogy in space group I-42d, lies 28 meV per atom below the crystal."]}, "run_times": {"this_property": ["HSE06 single point with band energies (4 atoms, 108 k-points, bands at 1 k-point): 10 s on 16 vCPUs (AMD EPYC).", "r²SCAN+SOC single point with band energies (4 atoms, 108 k-points, with a search for the band edges over many further k-points): 8 s on 16 vCPUs (AMD EPYC).", "Together these used 4.8 vCPU-minutes.", "Of these, the runs added for a study of the band edges with spin–orbit coupling (methods run: r²SCAN+SOC) used 2.1 vCPU-minutes.", "A calculation may also rest on runs that weren't added for it."]}}